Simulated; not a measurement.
{"formula": "TiRh", "space_group": "P4/mmm", "property": "relaxed structure and ground state", "method": {"name": "OFR2", "program": "VASP 6.6.1", "in_general": "The crystal is relaxed with density functional theory in VASP, a plane-wave PAW code, using OFR2, a meta-GGA functional that takes the density's Laplacian in place of the orbitals' kinetic energy, with spin. DFT starts from a learned potential's guess (PET-MAD or PET-OMat) where that lies near the starting structure, and from the starting structure too where the guess goes far. A few collinear magnetic orders are tried wherever a moment survives, and the relaxation keeps the starting symmetry unless such an order lowers it. All this is at 0 K, for perfectly ordered crystals, without zero-point energy, spin–orbit coupling, a Hubbard U or long-range dispersion forces. VASP gives the energies, forces and stresses, and our own optimiser moves the atoms and the cell, with the stress corrected for the finite cutoff. In our tests 14 of 17 magnets with up to four atoms gave a result, for 4 to 38 core-hours each, and most larger ones hadn't after three hours on 16 CPUs. Its stress missed its energy's slope by enough to move the volumes of elemental H, Mn and Fe by 4 to 5%, and its forces on Zr were noisy by up to 0.08 eV/Å. Two elements that it doesn't take here converged in it to energies that seem too low by over 0.1 eV per atom, and a compound could do the same.", "caveats": ["In our tests this functional took one or more elements, which it isn't run on, to energies that seem too low by over 0.1 eV per atom. A compound could do the same."]}, "structure": {"cell": {"a": 2.929, "c": 3.388}, "sites": [["Ti", "1a", 0, 0, 0], ["Rh", "1d", 0.5, 0.5, 0.5]], "relaxed_in": "OFR2", "starting_structure": "a calculated one from the Materials Project", "before_relaxation": {"space_group": "P4/mmm", "cell": {"a": 2.941, "c": 3.411}, "sites": [["Ti", "1a", 0, 0, 0], ["Rh", "1d", 0.5, 0.5, 0.5]]}}, "values": {"volume_Å3_per_atom": 14.53, "density_g_per_cm3": 8.61, "formation_energy_eV_per_atom": -0.752, "band_gap_eV": 0.0, "magnetic_order": "none"}, "notes_on_the_results": {"notes": ["Relaxed TiRh: space group P4/mmm, 2 atoms in the primitive cell, 14.53 Å³ per atom, 8.61 g/cm³", "Neighbours: Ti has 8 Rh at 2.68 Å and 6 Ti (4 at 2.93 and 2 at 3.39 Å). Rh has 8 Ti at 2.68 Å and 4 Rh at 2.93 Å [cuboctahedron].", "Formation energy: −0.752 eV per atom, from hcp Ti (space group P6_3/mmc) and fcc Rh (space group Fm-3m).", "Magnetism: no moments. No lower state came from starting with parallel or opposed spins. The first, coarse run had moments, which died in the relaxation.", "Band gap (OFR2): none, so it is a metal. The density of states at the Fermi level, averaged over about 0.1 eV, is 1.26 per eV per atom."]}, "run_times": {"this_calculation": ["VASP, OFR2 single point, 9 runs (light settings): from 22 s (2 atoms, 1,458 k-points) to 2.7 min (4 atoms, 9×9×9 k-mesh, spin-polarised) on 4 vCPUs, summing to 11 min.", "VASP, OFR2 single point (4 atoms, 686 k-points, spin-polarised, light settings): 2.0 min on 16 vCPUs (AMD EPYC).", "The learned potential PET-OMat, finite-difference Hessian to precondition DFT's relaxation, 3 runs (2 atoms): 9 to 13 s each on 4 vCPUs (AMD EPYC), summing to 35 s.", "VASP, OFR2 relaxation, 3 runs (2 atoms): from 1.9 min (1,536 k-points, spin-polarised, 2 steps) to 17 min (1,536 k-points, spin-polarised, 5 steps) on 16 vCPUs, summing to 22 min.", "VASP, OFR2 single point with band energies (2 atoms, 1,452 k-points, bands at 342 k-points): 2.3 min on 4 vCPUs (AMD EPYC).", "Together these used 7.3 vCPU-hours."]}}